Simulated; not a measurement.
{"material": "Ce(111) on TaB(101) (CrB structure)", "family": "metal films on borides", "design": {"metal": "Ce(111)", "substrate": "TaB(101)"}, "method": "The DFT code. r²SCAN+rVV10 with PAW at 450 eV, with spin where the film is Fe, Co, Ni or Cr. A film of four planes (six for Ga, Sb and Bi) is strained to share a cell with the ceramic's slab, usually of up to 140 atoms. PET-MAD picks the best of 16 placings, and DFT relaxes the ceramic's upper half and the film's two nearest planes, with the rest of the film rigid. Each material's crystal and surface energy were calculated once beforehand, and aren't among a design's timed runs.", "check_against_measurements": {"summary": "The work of adhesion was compared with published wetting, mostly read at second hand (Samsonov 1973, Passerone 2006 and 2007, and others). Nearly all is of liquid drops, whose works were divided by 0.78, the median ratio of the liquids' measured tensions to the calculated surface energies. On 18 pairs, changes were 1.21 J/m² off, against 1.36 for predicting none. All 18 were calculated to wet fully, though 13 were measured at over 90°, perhaps on oxidised faces. Each value is then twice the metal's surface energy, whatever the substrate. With one disputed pair, Cu on TiB₂, the method is no better than predicting no change. The height is unchecked. Those pairs are all on TiB₂, ZrB₂ and HfB₂, so the other borides are unchecked, as are films of Sb, Bi and compounds.", "properties": {"work of adhesion": {"bar": "missed, with an error in a change of 1.21 J/m² where at most 0.45 was allowed, and 55% of signs right where 80% were needed", "least_change_taken_as_resolved": "1.3 J/m²"}}}, "no_result": "A structure did not settle.", "run_times": ["search of a film's placings with PET-MAD (144 atoms): 127 s on 16 vCPUs (AMD EPYC).", "r²SCAN+rVV10 relaxation of a slab, 10 runs (48 to 144 atoms): 4,266 to 6,716 s each on 16 vCPUs (Intel Xeon).", "r²SCAN+rVV10 relaxation of a slab (96 atoms): 136 s on 16 vCPUs (Intel Xeon)."]}